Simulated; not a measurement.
{"formula": "LaCuO2", "space_group": "R-3m", "property": "relaxed structure and ground state", "method": {"name": "vdW-DF3-opt2", "program": "VASP 6.6.1", "in_general": "The crystal is relaxed with density functional theory in VASP, a plane-wave PAW code, using vdW-DF3-opt2, a nonlocal van der Waals functional, with spin. DFT starts from a learned potential's guess (PET-MAD or PET-OMat) where that lies near the starting structure, and from the starting structure too where the guess goes far. A few collinear magnetic orders are tried wherever a moment survives, and the relaxation keeps the starting symmetry unless such an order lowers it. All this is at 0 K, for perfectly ordered crystals, without zero-point energy, spin–orbit coupling or a Hubbard U. VASP gives the energies, forces and stresses, and our own optimiser moves the atoms and the cell, with the stress corrected for the finite cutoff."}, "values": {"volume_Å3_per_atom": 18.01, "density_g_per_cm3": 5.4, "formation_energy_eV_per_atom": -2.46, "band_gap_eV": 2.52, "least_direct_gap_eV": 2.52, "magnetic_order": "none"}, "structure": {"cell": {"a": 3.837, "c": 16.952}, "sites": [["La", "3a", 0, 0, 0], ["Cu", "3b", 0, 0, 0.5], ["O", "6c", 0, 0, 0.3934]], "relaxed_in": "vdW-DF3-opt2", "starting_structure": "a measured one from the Crystallography Open Database", "before_relaxation": {"space_group": "R-3m", "cell": {"a": 3.83, "c": 17.1}, "sites": [["La", "3a", 0, 0, 0], ["Cu", "3b", 0, 0, 0.5], ["O", "6c", 0, 0, 0.392]]}}, "measured": ["Measured at an unlisted temperature: a = 3.830 Å and c = 17.100 Å (Haas and Kordes, Zeitschrift für Kristallographie 129, 259, 1969; COD 9008169). The relaxed volume is 0.5% smaller. In the measured cell, the relaxed fractional coordinates put every atom within 0.03 Å of its measured place."], "notes_on_the_results": {"notes": ["Relaxed LaCuO₂: space group R-3m, 4 atoms in the primitive cell, 18.01 Å³ per atom, 5.40 g/cm³", "Neighbours: La has 6 O at 2.44 Å. Cu has 2 O at 1.81 Å (180° apart). O has 1 Cu at 1.81 Å and 3 La at 2.44 Å. The shortest La–Cu distance is 3.59 Å, La–La 3.84 Å and Cu–Cu 3.84 Å.", "Formation energy: −2.460 eV per atom, from double hcp La (space group P6_3/mmc), fcc Cu (space group Fm-3m) and O₂ molecules.", "Magnetism: no moments survive from a start with parallel spins.", "Band gap (vdW-DF3-opt2): 2.52 eV, direct, at the zone-boundary point k = (0.5, 0, 0.5). The valence bands are as high at the zone-boundary point k = (0, 0, 1.5), to within 0.01 eV. Here k is in the reciprocal axes of the conventional cell."]}, "run_times": {"this_calculation": ["VASP, vdW-DF3-opt2 single point, 2 runs (4 atoms): 27 s (108 k-points, spin-polarised, light settings) and 30 s (320 k-points) on 16 vCPUs.", "The learned potential PET-OMat, finite-difference Hessian to precondition DFT's relaxation (4 atoms): 5 s on 4 vCPUs (AMD EPYC).", "VASP, vdW-DF3-opt2 relaxation (4 atoms, 108 k-points, 3 steps): 47 s on 16 vCPUs (AMD EPYC).", "VASP, vdW-DF3-opt2 single point with band energies (4 atoms, 196 k-points, bands at 108 k-points): 46 s on 16 vCPUs (AMD EPYC).", "Together these used 40 vCPU-minutes."]}}